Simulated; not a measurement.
{"formula": "Ti2Mn2RhIrSi2", "space_group": "P-4m2", "property": "relaxed structure and formation energy", "method": {"name": "r²SCAN", "program": "dft", "known_error": "On alloys and other crystals with few anions or none in our tests, it missed measured formation enthalpies by 0.05 eV per atom and volumes by 1.5% on average. Its competing phases and elements may have used any of our builds. Put on one zero, their energies agreed within 0.13 meV per atom in nine of ten, but about one magnetic run in fifty ended in another state."}, "notes": ["A learned potential took the relaxation's first steps, and DFT finished it. No distortion of lower symmetry was looked for, except any that an order of spins or orbitals brings, so the crystal may be unstable against one.", "The values with spin–orbit coupling rest on a further run, with no atom moved. All the others leave it out.", "The hull is built from a list of measured and predicted phases of these elements, in the same method. Most of those were relaxed by a learned potential and then loosely by DFT, which in a few left the potential's cell as it was.", "In our tests the cohesive energies of 22 transition metals missed by 0.4 eV per atom on average, and a compound carries its elements' errors in proportion.", "A label such as Mn1 counts that element's sites, in the structure's order.", "Our list of phases has no other structure of this formula, so none was compared.", "In an intermetallic compound, boride, carbide or silicide of a transition metal, the gap in r²SCAN can be too wide as well as too narrow."], "caution": "Some of these results are doubtful; see the notes after them.", "structure": {"cell": {"a": 4.149, "c": 5.868}, "sites": [["Ti", "2g", 0, 0.5, 0.2479], ["Mn", "1a", 0, 0, 0], ["Mn", "1c", 0.5, 0.5, 0.5], ["Rh", "1b", 0.5, 0.5, 0], ["Ir", "1d", 0, 0, 0.5], ["Si", "2g", 0, 0.5, 0.7499]], "relaxed_in": "r²SCAN", "before_relaxation": {"source": "a calculated one from the Open Quantum Materials Database", "space_group": "P-4m2", "cell": {"a": 4.169, "c": 5.897}, "sites": [["Ti", "2g", 0, 0.5, 0.2482], ["Mn", "1a", 0, 0, 0], ["Mn", "1c", 0.5, 0.5, 0.5], ["Rh", "1b", 0.5, 0.5, 0], ["Ir", "1d", 0, 0, 0.5], ["Si", "2g", 0, 0.5, 0.7506]]}}, "values": {"formation_energy_eV_per_atom": -0.728, "energy_above_hull_meV_per_atom": 73, "cohesive_energy_eV_per_atom": 5.44, "band_gap_eV": 0.55, "gap_is_direct": true, "least_direct_gap_eV": 0.55, "density_g_per_cm3": 9.15, "volume_Å3_per_atom": 12.63, "magnetic_order": "none", "formation_energy_with_spin_orbit_eV_per_atom": -0.725, "band_gap_with_spin_orbit_eV": 0.54, "least_direct_gap_with_spin_orbit_eV": 0.54, "dimensions_of_bonding": 3, "is_polar": false, "nearest_neighbours_Å": {"Ti–Mn": 2.53, "Ti–Rh": 2.53, "Ir–Si": 2.54, "Mn–Si": 2.54}, "neighbours": {"Ti": "4 Mn (2 at 2.53 and 2 at 2.55 Å), 2 Rh at 2.53 Å, 2 Ir at 2.55 Å and 6 Si (1 at 2.92, 4 at 2.93 and 1 at 2.95 Å)", "Mn1": "4 Ti at 2.53 Å, 4 Si at 2.54 Å, 2 Ir at 2.93 Å and 4 Rh at 2.93 Å", "Mn2": "4 Si at 2.54 Å, 4 Ti at 2.55 Å, 2 Rh at 2.93 Å and 4 Ir at 2.93 Å", "Rh": "4 Ti at 2.53 Å, 4 Si at 2.54 Å and 6 Mn at 2.93 Å", "Ir": "4 Si at 2.54 Å, 4 Ti at 2.55 Å and 6 Mn at 2.93 Å", "Si": "4 Mn at 2.54 Å, 2 Ir at 2.54 Å, 2 Rh at 2.54 Å and 6 Ti (1 at 2.92, 4 at 2.93 and 1 at 2.95 Å)"}, "lowest_mixture_of_other_formulas": [{"formula": "TiIrSi", "space_group": "Pnma", "share_of_atoms": 0.375, "formation_energy_eV_per_atom": -1.068, "structure_is_from": "the Materials Project"}, {"formula": "Mn3Rh", "space_group": "Pm-3m", "share_of_atoms": 0.25, "formation_energy_eV_per_atom": -0.331, "structure_is_from": "the Materials Project"}, {"formula": "TiMnSi", "space_group": "P-62m", "share_of_atoms": 0.188, "formation_energy_eV_per_atom": -0.667, "structure_is_by_analogy": true}, {"formula": "TiRhSi", "space_group": "Pnma", "share_of_atoms": 0.188, "formation_energy_eV_per_atom": -1.026, "structure_is_from": "the Materials Project"}], "energy_above_that_mixture_meV_per_atom": 73}, "notes_on_the_results": {"notes": ["With a gap as narrow as this crystal's, r²SCAN can put the wrong valley lowest, as it does in Ge.", "The formation energy is relative to ω-Ti (lower in r²SCAN than its usual form), antiferromagnetic δ-Mn (lower in r²SCAN than its usual form), fcc Rh, fcc Ir and diamond Si.", "No moments survive from a start with parallel spins.", "The band gap is direct, at Γ."]}, "run_times": {"relaxation_and_ground_state": ["The learned potential PET-OMat, first guess at the structure, which DFT may not use (8 atoms): 11 s on 4 vCPUs (AMD EPYC).", "r²SCAN single point, 4 runs (8 atoms): from 7 s (108 k-points) to 14 s (512 k-points) on 4 vCPUs (AMD EPYC), summing to 44 s.", "r²SCAN relaxation (8 atoms, 245 k-points, 5 steps): 14 s on 4 vCPUs (AMD EPYC).", "r²SCAN single point with band energies, 2 runs (8 atoms, 216 k-points): 7 s (bands at 13 k-points) and 16 s (bands at 138 k-points) on 4 vCPUs (AMD EPYC).", "r²SCAN+SOC single point with band energies (8 atoms, 108 k-points, bands at 10 k-points): 16 s on 4 vCPUs (AMD EPYC).", "Together these used 7.2 vCPU-minutes."]}}